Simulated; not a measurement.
{"subject": "Diffusion of one Co adatom on Co(0001) with Au in a quarter of its top layer", "series": ["Adatoms on Co(0001) with Au in a quarter of its top layer, in which the adatom changes", "Co adatoms on Co(0001), with a solute in a quarter of its top layer, in which the solute changes"], "substrate": "The cell has Au₄Co₆₀ and one adatom, in 10.06 × 10.06 Å at 60°, and is 22.0 Å high. It was cut from the hcp crystal (a = 2.516 Å in RPBE, and r²SCAN+rVV10's c/a of 1.626), with close-packed rows along x, and its lowest 32 atoms are held. The added element's arrangement is a chosen model, p(2×2), and wasn't compared with others, such as mixed, clustered or misfitted ones. In RPBE the slab's moments of over 0.3 μB are all parallel. The clean slab was relaxed in each semilocal method, also from one random shake, which found nothing lower by over 0.02 eV. No other reconstruction was tried, whatever the real face does.", "method": {"RPBE": "Plane-wave PAW in the DFT code, with a cutoff of 420 eV (the middle of a smooth one), 3 × 3 k-points centred on Γ, Gaussian smearing of 0.15 eV extrapolated to zero, and a dipole correction. Spin is collinear, with a free moment. Each site and saddle is converged to 0.03 eV/Å on DFT's own forces, and each saddle's DFT curvature along its path is negative or nearly zero, unless a doubt says otherwise. Forces had an SCF tolerance of 1e-6 eV an atom, which is looser than the default. Each energy had the default, and the program's search for lower electronic states. In a magnetic slab that search keeps the order of the slab's moments.", "r²SCAN+rVV10": "Converged in the same way at its own lattice constant (-2.1%), with a cutoff of 510 eV. RPBE's points didn't give its barriers, so it had a search of its own, from those paths.", "search": "The learned potential PET-OMat-S v1.0.0, corrected to this case's 20 RPBE points, proposed the structures. From 10 unlike places it found 2 sites and traced 1 path between sites, and 5 exchanges with one surface atom, of which DFT followed the lowest if it came within about 0.6 eV of the hops. Every energy here is DFT's, but which sites a saddle joins, and the stability of each point in other directions, rest on that corrected potential. An exchange that DFT didn't follow can still end far below the adatom's lowest site.", "left_out": "The energies have no zero-point or thermal part, and no spin–orbit coupling. The cell is neutral, and the surface has no defects but those named."}, "known_errors": ["No measurement on a strained, capped, alloyed or partly covered metal was compared. Against 87 measured barriers on flat faces, mostly of metals, r²SCAN+rVV10's median error is 26% (0.08 eV), more often too high than too low, which misses our mark of 20%. Between cases that share an adatom or a substrate and differ by over 0.1 eV, it has the right order in 169 of 186 pairs, with a mean error of 47% of the mean difference. The measurements have errors too, and those of different laboratories sometimes differ severalfold. On the 67 that all three have, the median errors are 25% in r²SCAN+rVV10, 26% in PBEsol and 19% in RPBE.", "Against 26 measured adsorption energies of metal atoms, nearly all on metals, r²SCAN+rVV10's median error is 26% (0.53 eV; always guessing the measured median gives 15%), and it binds too strongly in 21. That misses our mark of 10%.", "A harder search from other starts, begun on another potential, was made for 24 random cases of this sort. It changed none of 31 barriers by over 0.03 eV, and 2 more had a value in only one of the searches. Rearranged structures are only met by chance, and it met one over 0.1 eV below the usual search's lowest in 1 of those cases. In one its lowest site was 1.6 eV (20%) higher.", "In 15 random cases on flat metals, two more layers with a finer k-mesh and more vacuum changed barriers by a mean of 0.01 eV (2% of their mean size) and at most 0.03 eV, and adsorption energies by a mean of 0.04 eV (1% or less of their mean size) and at most 0.14 eV. In 1 case the larger cell gave no barrier. In one more the two cells' lowest sites were unlike structures, 2.8 eV apart.", "In 11 random cases on flat metals, a wider cell changed barriers by a mean of 0.01 eV (3% of their mean size) and at most 0.07 eV, and adsorption energies by a mean of 0.04 eV (1% of their mean size) and at most 0.11 eV. In one more the two cells' lowest sites were unlike structures, 1.1 eV apart."], "meanings": "An adsorption energy is from the clean slab and the free atom, and is negative where the atom binds. A barrier for hopping is the highest saddle on the lowest route that was found from the adatom's lowest site to a copy of it, less that site's energy. A structure counts as rearranged, and not as a site, if an atom of the slab has left its place, or if the adatom lies over 2 Å below where it would touch the slab from above (by covalent radii).", "energies_eV": {"barrier for hopping, in the easiest direction": {"RPBE": 0.688, "r²SCAN+rVV10": 0.549}, "adsorption energy": {"RPBE": -3.53, "r²SCAN+rVV10": -4.206}}, "rates_per_second": {"about": "At 25, 100, 250 and 400 °C, for crossing one copy of that saddle from the site that its barrier counts from, by transition-state theory with no tunnelling or recrossing. Every method takes RPBE's prefactors, which treat the adatom alone, on a held slab, as a quantum harmonic oscillator. The prefactors haven't been checked against measurements, and an error of 0.1 eV in a barrier changes a rate 49-fold at 25 °C and 5.6-fold at 400 °C.", "hopping, in the easiest direction": {"prefactor": "4.6e12, 4.6e12, 4.5e12, 4.5e12 (from vibrations of 3.1, 3.1 and 6.4 THz at the site, and 2.4 and 5.5 THz across the saddle)", "RPBE": "1.1e1, 2.3e3, 1.1e6, 3.2e7", "r²SCAN+rVV10": "2.4e3, 1.8e5, 2.3e7, 3.5e8"}}, "routes_in_RPBE": {"barrier for hopping, in the easiest direction": "Routes of this height span the whole plane. On the corrected potential one of them has 2 moves, of 2.9 and 2.9 Å, and advances by (-2.5, 4.3) Å."}, "sites_and_saddles_in_RPBE": {"lowest site": {"place": "an hcp hollow (above an atom of the second layer)", "nearest_neighbours_A": "3 Co at 2.31", "height_over_the_clean_slab's_outermost_atom_A": 1.2, "most_displaced_atom_of_the_slab": "Au, by 0.20 Å", "adatom's_Bader_charge_e": 0.18, "adatom's_Hirshfeld_moment_muB_along_the_top_layer's": 2.16, "change_in_the_work_function_eV": -0.43, "atoms_around_the_adatom_A": "Co 0.00 0.00 0.00; Co 1.31 -0.76 -1.74; Co -1.31 -0.76 -1.74; Co 0.00 1.51 -1.74; Au 0.00 -2.88 -1.01; Au 2.49 1.44 -1.01; Au -2.50 1.44 -1.01; Co 0.00 0.00 -3.72"}, "saddle of the hop": {"energy_over_the_lowest_site_eV": 0.688, "place": "the site atop an atom", "nearest_neighbours_A": "1 Co at 2.18", "height_over_the_clean_slab's_outermost_atom_A": 1.44, "most_displaced_atom_of_the_slab": "Au, by 0.25 Å", "adatom's_Bader_charge_e": 0.3, "adatom's_Hirshfeld_moment_muB_along_the_top_layer's": 2.17, "change_in_the_work_function_eV": -0.52, "adatom's_rough_share_of_the_motion_along_the_path": 0.92, "atoms_around_the_adatom_A": "Co 0.00 0.00 0.00; Co 0.03 0.02 -2.18; Au 1.28 -2.13 -1.20; Au -1.21 2.17 -1.20; Co -1.20 -2.15 -1.92; Co -2.46 0.03 -1.92; Co 2.53 0.01 -1.92; Co 1.28 2.19 -1.92"}, "other site 1": {"energy_over_the_lowest_site_eV": 0.091, "place": "an fcc hollow (above no atom of the second layer)", "nearest_neighbours_A": "3 Co at 2.32", "height_over_the_clean_slab's_outermost_atom_A": 1.23, "most_displaced_atom_of_the_slab": "Au, by 0.18 Å", "adatom's_Bader_charge_e": 0.18, "adatom's_Hirshfeld_moment_muB_along_the_top_layer's": 2.19, "change_in_the_work_function_eV": -0.44, "atoms_around_the_adatom_A": "Co 0.00 0.00 0.00; Co 1.31 0.75 -1.76; Co 0.00 -1.51 -1.76; Co -1.31 0.75 -1.76; Au 2.50 -1.44 -1.06; Au 0.00 2.89 -1.06; Au -2.50 -1.45 -1.06; Co 0.00 1.47 -3.72; Co 1.27 -0.74 -3.72; Co -1.27 -0.74 -3.72"}}, "in_the_other_searches": {"r²SCAN+rVV10": {"lowest site": {"place": "an fcc hollow (above no atom of the second layer)", "nearest_neighbours_A": "3 Co at 2.32", "size_of_the_adatom's_moment_muB": 2.35}, "saddle of the easiest hop": {"place": "the site atop an atom", "nearest_neighbours_A": "1 Co at 2.17, 2 Au at 2.70", "size_of_the_adatom's_moment_muB": 2.19}}}, "clean_surface": {"work_function_eV": {"RPBE": 4.99, "r²SCAN+rVV10": 5.3}, "top_layer's_d_band_centre_from_the_Fermi_level_eV": {"RPBE": {"Au": -3.99, "Co": -1.41}}, "largest_Hirshfeld_moment_of_an_atom_muB": {"RPBE": 1.79, "r²SCAN+rVV10": 1.9}}, "free_atom": {"moment_muB": {"RPBE": 3.0, "r²SCAN+rVV10": 3.0}}, "run_times": ["r²SCAN+rVV10 relaxation of a bulk metal in the DFT code (2 atoms): 14 s on 8 vCPUs (AMD EPYC).", "r²SCAN+rVV10 relaxation of a clean slab (64 atoms): 368 s on 16 vCPUs (AMD EPYC).", "RPBE relaxation of a bulk metal in the DFT code (2 atoms): 13 s on 8 vCPUs (AMD EPYC).", "RPBE relaxation of a clean slab, 2 runs (64 atoms): 35 to 244 s each on 16 vCPUs (AMD EPYC).", "search for sites and paths on the learned potential PET-OMat-S v1.0.0 (65 atoms): 136 s on 8 vCPUs (Intel Xeon).", "RPBE single points that steer the search in the DFT code, 7 runs (65 atoms): 90 to 276 s each on 16 vCPUs (AMD EPYC, Intel Xeon).", "search for sites and paths on the learned potential PET-OMat-S v1.0.0, corrected to the DFT points so far, 4 runs (65 atoms): 197 to 318 s each on 8 vCPUs (AMD EPYC, Intel Xeon).", "RPBE points that settle a minimum, and its search for lower states, in the DFT code, 2 runs (65 atoms): 213 to 345 s each on 16 vCPUs (AMD EPYC).", "RPBE points that settle a saddle, and its search for lower states, in the DFT code (65 atoms): 1,104 s on 16 vCPUs (AMD EPYC).", "RPBE single point of a clean slab, with the search for lower states, in the DFT code (64 atoms): 394 s on 16 vCPUs (AMD EPYC 9755).", "RPBE states of a free atom in the DFT code (1 atoms): 30 s on 8 vCPUs (AMD EPYC).", "RPBE single points for the adatom's vibrations in the DFT code, 2 runs (65 atoms): 297 to 1,204 s each on 16 vCPUs (AMD EPYC).", "r²SCAN+rVV10 single point of a clean slab, with the search for lower states, in the DFT code (64 atoms): 693 s on 16 vCPUs (Intel Xeon).", "r²SCAN+rVV10 states of a free atom in the DFT code (1 atoms): 152 s on 8 vCPUs (AMD EPYC).", "r²SCAN+rVV10 points that settle a minimum, and its search for lower states, in the DFT code, 2 runs (65 atoms): 505 to 656 s each on 16 vCPUs (AMD EPYC, Intel Xeon).", "r²SCAN+rVV10 points that settle a saddle, and its search for lower states, in the DFT code (65 atoms): 2,967 s on 16 vCPUs (Intel Xeon).", "r²SCAN+rVV10 single points that steer the search in the DFT code, 5 runs (65 atoms): 89 to 334 s each on 16 vCPUs (AMD EPYC, Intel Xeon)."]}